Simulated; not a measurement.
{"formula": "MnPtAu2", "space_group": "I4/mmm", "property": "relaxed structure and formation energy", "method": {"name": "r²SCAN", "program": "dft", "known_error": "On magnetic metals in our tests, it missed measured formation enthalpies by 0.08 eV per atom and volumes by 2% on average. Its competing phases and elements may have used any of our builds. Put on one zero, their energies agreed within 0.13 meV per atom in nine of ten, but about one magnetic run in fifty ended in another state."}, "notes": ["A learned potential took the relaxation's first steps, and DFT finished it. No distortion of lower symmetry was looked for, except any that an order of spins or orbitals brings, so the crystal may be unstable against one.", "The values with spin–orbit coupling rest on a further run, with no atom moved and the spins started along c. All the others leave it out.", "The hull is built from a list of measured and predicted phases of these elements, in the same method. Most of those were relaxed by a learned potential and then loosely by DFT, which in a few left the potential's cell as it was.", "In our tests the cohesive energies of 22 transition metals missed by 0.4 eV per atom on average, and a compound carries its elements' errors in proportion.", "The states at the Fermi level are averaged over about 0.1 eV.", "A label such as Au1 counts that element's sites, in the structure's order.", "The formation energy is relative to antiferromagnetic δ-Mn (lower in r²SCAN than its usual form), fcc Pt and fcc Au.", "Our list of phases has no other structure of this formula, so none was compared.", "r²SCAN can give a metal moments that are too large, or that the real one lacks, and can choose the wrong order."], "values": {"formation_energy_eV_per_atom": -0.331, "energy_above_hull_meV_per_atom": 49, "cohesive_energy_eV_per_atom": 4.27, "band_gap_eV": 0.0, "states_at_fermi_level_per_eV_per_atom": 0.35, "unenhanced_sommerfeld_coefficient_mJ_per_K2_per_mol_of_atoms": 0.82, "density_g_per_cm3": 16.35, "volume_Å3_per_atom": 16.35, "magnetic_order": "antiferromagnetic", "kind_of_order_is_decided_in_this_method": true, "net_moment_μB_per_formula_unit": 0.0, "formation_energy_with_spin_orbit_eV_per_atom": -0.329, "band_gap_with_spin_orbit_eV": 0.0, "states_at_fermi_level_with_spin_orbit_per_eV_per_atom": 0.35, "dimensions_of_bonding": 3, "is_polar": false, "nearest_neighbours_Å": {"Mn–Pt": 2.71, "Pt–Au": 2.84, "Au–Au": 2.85}, "neighbours": {"Mn": "4 Pt at 2.71 Å and 8 Au (4 at 2.86 and 4 at 2.99 Å) [cuboctahedron]", "Pt": "4 Mn at 2.71 Å, 4 Au at 2.84 Å and 4 Pt at 2.85 Å [cuboctahedron]", "Au1": "8 Au (4 at 2.85 and 4 at 2.86 Å) and 4 Mn at 2.99 Å [cuboctahedron]", "Au2": "4 Pt at 2.84 Å, 4 Au at 2.86 Å and 4 Mn at 2.86 Å [cuboctahedron]"}, "lowest_mixture_of_other_formulas": [{"formula": "MnPt", "space_group": "P4/mmm", "share_of_atoms": 0.5, "formation_energy_eV_per_atom": -0.76, "structure_is_from": "the Materials Project"}, {"formula": "Au", "share_of_atoms": 0.5}], "energy_above_that_mixture_meV_per_atom": 49}, "structure": {"cell": {"a": 4.035, "c": 16.072}, "sites": [["Mn", "4e", 0, 0, 0.1375], ["Pt", "4d", 0, 0.5, 0.25], ["Au", "4c", 0, 0.5, 0], ["Au", "4e", 0, 0, 0.3743]], "relaxed_in": "r²SCAN", "before_relaxation": {"source": "a calculated one from the Alexandria database", "space_group": "I4/mmm", "cell": {"a": 4.054, "c": 16.203}, "sites": [["Mn", "4e", 0, 0, 0.1376], ["Pt", "4d", 0, 0.5, 0.25], ["Au", "4c", 0, 0.5, 0], ["Au", "4e", 0, 0, 0.374]]}}, "run_times": {"relaxation_and_ground_state": ["The learned potential PET-OMat, first guess at the structure, which DFT may not use (8 atoms): 7 s on 4 vCPUs (AMD EPYC).", "r²SCAN single point, 7 runs (spin-polarised): from 8 s (8 atoms, 64 k-points) to 32 s (16 atoms, 144 k-points, light settings) on 4 vCPUs (AMD EPYC), summing to 2.2 min.", "r²SCAN single point, 5 runs (16 atoms, spin-polarised): from 11 s (144 k-points, light settings) to 20 s (324 k-points) on 16 vCPUs (AMD EPYC), summing to 71 s.", "r²SCAN relaxation (8 atoms, 400 k-points, spin-polarised, 5 steps): 9 s on 16 vCPUs (AMD EPYC).", "r²SCAN single point with band energies (16 atoms, 324 k-points, bands at 103 k-points, spin-polarised): 42 s on 16 vCPUs (AMD EPYC).", "r²SCAN single point with density of states (16 atoms, 98 k-points, 784-point k-mesh for the density of states, spin-polarised): 36 s on 16 vCPUs (AMD EPYC).", "r²SCAN+SOC single point with density of states (16 atoms, 98 k-points, 784-point k-mesh for the density of states): 73 s on 16 vCPUs (AMD EPYC).", "Together these used 71 vCPU-minutes."]}}